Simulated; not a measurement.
{"formula": "CdUBr6", "space_group": "C2/m", "property": "Bader charges", "method": {"name": "r²SCAN+rVV10, with Bader's analysis of the density", "program": "our DFT code", "known_error": "In our tests on over 100 crystals, our DFT code's and VASP's mean charges of an element differed by 0.01 e in the median, and by about 0.3 e at most, in perchlorates, where our DFT code's match a calculation with all the electrons."}, "notes": ["A Bader charge is not an oxidation state: in a salt it's usually smaller, and in an alloy it also counts how the atoms share the space.", "Our own script averages the atoms' charges, and gives any maximum of the density on a bond between two like atoms of a non-metal or metalloid to those atoms.", "The values leave out spin–orbit coupling.", "The remaining notes are on the crystal's structure and ground state.", "A partly filled 5f shell has several states in r²SCAN, and a calculation can end in one that is up to 0.1 eV per atom above the lowest, with another gap and another ranking of the magnetic orders.", "The ground state's moments on uranium are the spins alone, without the orbital moments that spin–orbit coupling brings. The real moments on uranium, and their order, may be quite different, or they may vanish.", "r²SCAN puts the filled 5f levels of uranium too high and the empty ones too low, so the real gap may be much wider than r²SCAN's, as it was by 1.5 to 2 eV in our tests of three dioxides.", "r²SCAN+rVV10 can choose the wrong magnetic order, or give one to a crystal that really has none."], "caution": "The crystal's structure or ground state is in some doubt; see the notes after the results.", "values": {"mean_charges_e": {"Cd": 1.04, "U": 2.2, "Br": -0.54}, "mean_basin_volumes_Å3": {"Cd": 17.0, "U": 19.9, "Br": 38.3}}, "structure": {"cell": {"a": 6.729, "b": 11.61, "c": 6.901, "beta": 90.46}, "sites": [["Cd", "2a", 0, 0, 0], ["U", "2c", 0, 0, 0.5], ["Br", "4i", 0.3263, 0, 0.7503], ["Br", "8j", 0.1655, 0.1628, 0.2504]], "relaxed_in": "r²SCAN+rVV10", "starting_structure": "a calculated one from the Alexandria database"}, "ground_state": {"method": "r²SCAN+rVV10", "program": "our DFT code", "energy_above_hull_meV_per_atom": 58, "magnetic_order": "ferromagnetic", "kind_of_order_is_decided_in_this_method": false}, "notes_on_the_results": {"notes": ["The remaining notes are on the crystal's structure and ground state.", "The crystal's structure is within 0.1 Å of space group P-31m.", "The magnetic order is undecided, since the lowest states are too close to rank with confidence.", "The magnetic order is in doubt, since the runs that ranked the orders may have filled the orbitals differently."]}, "run_times": {"this_property": ["Our DFT code, r²SCAN+rVV10 single point with Bader charges (8 atoms, 144 k-points, spin-polarised): 50 s on 16 vCPUs (Intel Xeon)."]}}